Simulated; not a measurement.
{"formula": "Li2TiSiO5", "space_group": "P4/nmm", "property": "phonon spectrum", "method": {"name": "harmonic phonons by finite displacements in r²SCAN", "program": "Our DFT code for the forces and phonopy 4.13 for the interpolation, with our own scripts for the force constants and sums", "known_error": "In our tests of r²SCAN, 11 of 136 crystals with a measured structure had an imaginary mode, and in 7 crystals whose lowest mode was at 20i to 73i cm⁻¹, VASP's lay within 9 cm⁻¹ of it."}, "notes": ["The force constants are from frozen waves at 7 distinct wavevectors, on a superlattice that is at least 15 Å across.", "The LO–TO splitting is from Born charges and ε∞ found by perturbation theory in our DFT code with r²SCAN.", "The optical frequencies at Γ are without the shift of the longitudinal modes.", "The zone's boundary is listed only where a wave doubles the cell.", "The dispersion's lines are in the reciprocal axes of the conventional cell, and run from Γ up to the wave that doubles the primitive cell. A point with * is interpolated, which is least sure for the lowest branches, and can make a real mode imaginary. At ζ = 0 the longitudinal modes have their shift for that direction.", "A negative frequency is an imaginary one.", "The remaining notes are on the crystal's structure and ground state.", "In a wide-gap oxide of Ti, V, Nb, Ta, Mo or W, the gap in r²SCAN is typically 0 to 15% below the measured edge of absorption, by our tests."], "caution": "Some of these results are doubtful; see the notes after them.", "values": {"has_imaginary_modes": true, "most_imaginary_frequency_cm-1": -92, "most_imaginary_at": "Z", "highest_frequency_cm-1": 1054, "optical_frequencies_at_gamma_cm-1": [-28, -28, 125, 147, 150, 150, 188, 229, 234, 259, 259, 273, 276, 276, 285, 285, 300, 300, 328, 357, 357, 357, 360, 379, 397, 397, 422, 426, 426, 427, 427, 478, 479, 507, 541, 561, 561, 563, 563, 566, 620, 812, 819, 881, 893, 904, 904, 908, 908, 916, 1008], "highest_longitudinal_frequency_at_gamma_cm-1": 1054, "frequencies_at_zone_boundary_cm-1": {"Z": [-92, -92, 125, 126, 135, 135, 140, 164, 184, 188, 188, 193, 193, 230, 230, 256, 256, 280, 295, 309, 326, 326, 335, 352, 352, 362, 380, 413, 413, 417, 425, 425, 431, 455, 455, 456, 470, 520, 520, 582, 582, 595, 643, 669, 857, 877, 884, 886, 901, 901, 903, 903, 942, 1044], "M": [-61, -61, 153, 153, 168, 168, 171, 171, 188, 188, 195, 195, 208, 208, 284, 284, 307, 307, 325, 325, 331, 331, 336, 336, 344, 344, 393, 393, 437, 437, 448, 448, 459, 459, 475, 475, 500, 500, 552, 552, 573, 573, 605, 605, 814, 814, 883, 883, 902, 902, 923, 923, 1054, 1054], "A": [-51, -51, 110, 110, 113, 113, 154, 154, 199, 199, 216, 216, 236, 236, 278, 278, 306, 306, 309, 309, 320, 320, 325, 325, 365, 365, 399, 399, 409, 409, 438, 438, 455, 455, 466, 466, 500, 500, 504, 504, 555, 555, 672, 672, 864, 864, 879, 879, 906, 906, 913, 913, 1021, 1021], "R": [-39, -39, 71, 71, 139, 139, 167, 167, 193, 193, 205, 205, 235, 235, 237, 237, 270, 270, 325, 325, 339, 339, 344, 344, 347, 347, 387, 387, 416, 416, 428, 428, 446, 446, 465, 465, 489, 489, 541, 541, 555, 555, 672, 672, 863, 863, 892, 892, 901, 901, 902, 902, 1014, 1014], "X": [73, 73, 114, 114, 118, 118, 153, 153, 195, 195, 197, 197, 222, 222, 285, 285, 294, 294, 298, 298, 322, 322, 350, 350, 388, 388, 390, 390, 420, 420, 444, 444, 456, 456, 467, 467, 523, 523, 544, 544, 568, 568, 614, 614, 815, 815, 891, 891, 906, 906, 914, 914, 1036, 1036]}, "dispersion_cm-1": {"(ζ, 0, 0)": {"ζ = 0": [-28, 0, 0, 0, 76, 125, 147, 150, 150, 188, 229, 234, 259, 259, 273, 276, 283, 285, 285, 300, 301, 328, 357, 357, 359, 360, 379, 397, 422, 426, 426, 426, 427, 478, 479, 507, 534, 541, 561, 561, 563, 566, 597, 620, 812, 819, 881, 893, 904, 908, 908, 916, 1008, 1054], "ζ = 1/4*": [28, 62, 64, 96, 107, 114, 147, 161, 162, 181, 215, 219, 234, 248, 277, 281, 290, 292, 294, 299, 310, 323, 354, 354, 371, 371, 384, 396, 419, 424, 430, 433, 436, 467, 479, 511, 523, 532, 548, 551, 564, 566, 609, 616, 813, 818, 883, 900, 903, 905, 908, 918, 1018, 1049], "ζ = 1/2": [73, 73, 114, 114, 118, 118, 153, 153, 195, 195, 197, 197, 222, 222, 285, 285, 294, 294, 298, 298, 322, 322, 350, 350, 388, 388, 390, 390, 420, 420, 444, 444, 456, 456, 467, 467, 523, 523, 544, 544, 568, 568, 614, 614, 815, 815, 891, 891, 906, 906, 914, 914, 1036, 1036]}, "(ζ, ζ, 0)": {"ζ = 0": [-28, 0, 0, 0, 76, 125, 147, 150, 150, 188, 229, 234, 259, 259, 273, 276, 283, 285, 285, 300, 301, 328, 357, 357, 359, 360, 379, 397, 422, 426, 426, 426, 427, 478, 479, 507, 534, 541, 561, 561, 563, 566, 597, 620, 812, 819, 881, 893, 904, 908, 908, 916, 1008, 1054], "ζ = 1/4*": [-31, 56, 90, 111, 126, 157, 165, 166, 169, 188, 197, 206, 213, 241, 277, 288, 291, 298, 301, 304, 314, 315, 352, 357, 358, 375, 393, 398, 420, 422, 430, 431, 449, 454, 489, 505, 518, 528, 545, 551, 562, 585, 594, 612, 813, 817, 878, 896, 905, 907, 907, 920, 1029, 1053], "ζ = 1/2": [-61, -61, 153, 153, 168, 168, 171, 171, 188, 188, 195, 195, 208, 208, 284, 284, 307, 307, 325, 325, 331, 331, 336, 336, 344, 344, 393, 393, 437, 437, 448, 448, 459, 459, 475, 475, 500, 500, 552, 552, 573, 573, 605, 605, 814, 814, 883, 883, 902, 902, 923, 923, 1054, 1054]}, "(0, 0, ζ)": {"ζ = 0": [-28, -28, 0, 0, 0, 125, 147, 150, 150, 188, 229, 259, 259, 262, 273, 276, 276, 285, 285, 300, 300, 357, 357, 357, 360, 374, 379, 397, 397, 422, 426, 426, 427, 427, 479, 507, 533, 541, 561, 561, 563, 563, 566, 641, 812, 881, 893, 893, 904, 904, 908, 908, 916, 1052], "ζ = 1/4*": [-65, -65, 93, 93, 107, 125, 143, 158, 158, 168, 184, 227, 227, 260, 260, 279, 279, 285, 289, 305, 305, 327, 351, 358, 358, 367, 370, 411, 411, 420, 426, 426, 439, 439, 457, 475, 487, 540, 540, 574, 575, 575, 613, 657, 839, 880, 888, 891, 901, 901, 907, 907, 932, 1048], "ζ = 1/2": [-92, -92, 125, 126, 135, 135, 140, 164, 184, 188, 188, 193, 193, 230, 230, 256, 256, 280, 295, 309, 326, 326, 335, 352, 352, 362, 380, 413, 413, 417, 425, 425, 431, 455, 455, 456, 470, 520, 520, 582, 582, 595, 643, 669, 857, 877, 884, 886, 901, 901, 903, 903, 942, 1044]}}, "density_of_states": {"bin_width_cm-1": 100, "percent_of_modes": [3, 14, 15, 16, 17, 10, 4, 0, 8, 7, 3], "percent_imaginary": 2.3}, "mean_frequency_cm-1": null, "zero_point_energy_meV_per_atom": null, "vibrational_entropy_J_per_K_mol_atoms": null, "isochoric_heat_capacity_J_per_K_mol_atoms": null}, "structure": {"origin_choice": 2, "cell": {"a": 6.426, "c": 4.394}, "sites": [["Li", "4d", 0, 0, 0], ["Ti", "2c", 0.25, 0.25, 0.4035], ["Si", "2b", 0.75, 0.25, 0.5], ["O", "2c", 0.25, 0.25, 0.792], ["O", "8i", 0.25, 0.5449, 0.2824]], "relaxed_in": "r²SCAN", "starting_structure": "a calculated one from the Materials Project"}, "ground_state": {"method": "r²SCAN", "program": "our DFT code", "energy_above_hull_meV_per_atom": 0, "magnetic_order": "none"}, "notes_on_the_results": {"notes": ["There are imaginary modes at 6 of the 7 wavevectors that were calculated. The lowest calculated mode is 92i cm⁻¹ at Z. It has 46% of its kinetic energy on O and 45% on Li, and moves the atoms mostly perpendicular to c. Li moves furthest. So the crystal would distort at 0 K, unless zero-point motion prevents it. Heat can make such a structure stable, which harmonic phonons can't show.", "The sums over the modes don't count as values, since they need every mode to be real. With every imaginary mode, which is 2.3% of all, taken as a real one of the same size, the sums over the zone give a mean frequency of 442 cm⁻¹, a zero-point energy of 82.2 meV per atom, and at 298 K an entropy of 16.5 and a heat capacity of 17.2 J/(K·mol of atoms). The lowest gap in the spectrum runs from 673 to 812 cm⁻¹."]}, "run_times": {"this_property": ["Our DFT code, r²SCAN single point, 15 runs (18 atoms, 64 k-points): 11 to 20 s each on 4 vCPUs (AMD EPYC), summing to 4.5 min.", "Our DFT code, r²SCAN single point, 45 runs: from 10 s (36 atoms, 32 k-points) to 35 s (72 atoms, 16 k-points) on 16 vCPUs (AMD EPYC), summing to 14 min.", "Our DFT code, r²SCAN DFPT permittivity and Born charges with their ground state (18 atoms, 48 k-points, further k-points of its own for the field's response): 11 s on 16 vCPUs (AMD EPYC).", "phonopy, phonon spectrum and thermal properties from given force constants (18 atoms): 8 s on 4 vCPUs (Intel Xeon).", "phonopy, phonon density of states from given force constants (18 atoms): 3 s on 4 vCPUs (Intel Xeon).", "phonopy, phonon dispersion from given force constants (18 atoms): 2 s on 4 vCPUs (Intel Xeon).", "Together these used 4.1 vCPU-hours."]}}